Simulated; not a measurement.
{"formula": "CaLa2RuC4", "space_group": "C2/m", "property": "Bader charges", "method": {"name": "r²SCAN, with Bader's analysis of the density", "program": "our DFT code", "known_error": "In our tests on over 100 crystals, our DFT code's and VASP's mean charges of an element differed by 0.01 e in the median, and by about 0.3 e at most, in perchlorates, where our DFT code's match a calculation with all the electrons."}, "notes": ["A Bader charge is not an oxidation state: in a salt it's usually smaller, and in an alloy it also counts how the atoms share the space.", "Our own script averages the atoms' charges, and gives any maximum of the density on a bond between two like atoms of a non-metal or metalloid to those atoms.", "Electrons between the atoms, as in an electride, count as an atom's unless the density has a maximum there."], "structure": {"cell": {"a": 16.809, "b": 3.681, "c": 4.418, "beta": 97.4}, "sites": [["Ca", "2a", 0, 0, 0], ["La", "4i", 0.1709, 0, 0.719], ["Ru", "2d", 0, 0.5, 0.5], ["C", "4i", 0.3263, 0, 0.7715], ["C", "4i", 0.3999, 0, 0.6959]], "relaxed_in": "r²SCAN", "starting_structure": "a calculated one from the Open Quantum Materials Database"}, "values": {"mean_charges_e": {"Ca": 1.33, "La": 1.6, "Ru": -0.59, "C": -0.99}, "mean_basin_volumes_Å3": {"Ca": 12.6, "La": 21.8, "Ru": 23.4, "C": 14.0}}, "ground_state": {"method": "r²SCAN", "program": "our DFT code", "energy_above_hull_meV_per_atom": 76, "magnetic_order": "none"}, "run_times": {"this_property": ["Our DFT code, r²SCAN single point with Bader charges (8 atoms, 720 k-points): 14 s on 16 vCPUs (AMD EPYC)."]}}